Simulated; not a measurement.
{"formula": "Ca2Pt3Cu", "space_group": "P6_3/mmc", "property": "plasma frequency and Fermi velocity", "method": {"name": "r²SCAN", "program": "The DFT code and BoltzTraP2 26.3.1", "known_error": "In our tests on 28 metals, its plasma frequencies missed the measured ones by 13% in the median and were mostly too high, most of all in the magnets Fe and FeSn, at 1.7 and 2.6 times the measured."}, "notes": ["BoltzTraP2 interpolated the bands from 1296 irreducible k-points. The sums over the Fermi surface are at 300 K, without spin–orbit coupling. The plasma frequency is Drude's, unscreened. All electrons are taken to have one mean free path λ, which isn't calculated. Correlations that make electrons heavier are left out."], "values": {"plasma_frequency_eV": 3.61, "rms_fermi_velocity_1e5_m_per_s": 4.5, "resistivity_times_mean_free_path_1e-16_ohm_m2": 18.9, "lowest_plasma_frequency_eV": 3.06, "highest_plasma_frequency_eV": 3.85, "resistivity_times_mean_free_path_along_best_axis_1e-16_ohm_m2": 17.8, "resistivity_times_mean_free_path_along_worst_axis_1e-16_ohm_m2": 21.6}, "structure": {"cell": {"a": 5.47, "c": 8.384}, "sites": [["Ca", "4f", "1/3", "2/3", 0.0636], ["Pt", "6h", 0.8329, 0.6658, 0.25], ["Cu", "2a", 0, 0, 0]], "relaxed_in": "r²SCAN", "starting_structure": "a calculated one from the Alexandria database"}, "ground_state": {"method": "r²SCAN", "program": "dft", "energy_above_hull_meV_per_atom": 25, "magnetic_order": "none"}, "notes_on_the_results": {"notes": ["The plasma frequency is 3.85 eV in the ab plane and 3.06 along c, with a root mean square of 3.61. On their own k-mesh, these sums have 0.44 states per eV and atom at the Fermi level.", "The resistivity times λ is 17.8 × 10⁻¹⁶ Ω m² in the ab plane and 21.6 along c, with a harmonic mean of 18.9.", "The remaining notes are on the crystal's structure and ground state.", "The crystal lies 25 meV per atom above another structure of this formula, one built by analogy with a form of Ca₂Ni₃Cu, in space group R-3m."]}, "run_times": {"this_property": ["r²SCAN single point with band energies (12 atoms, 245 k-points, bands at 48 k-points): 41 s on 4 vCPUs (Intel Xeon).", "r²SCAN single point with band energies, 9 runs (12 atoms, 245 k-points): from 6 s (bands at 95 k-points) to 43 s (bands at 648 k-points) on 16 vCPUs, summing to 3.2 min.", "BoltzTraP2, band interpolation and Boltzmann transport, 5 runs (12 atoms, 6 bands): from 5 s (48 irreducible k-points) to 14 s (1,296 irreducible k-points) on 4 vCPUs (AMD EPYC), summing to 38 s.", "Together these used 56 vCPU-minutes."]}}